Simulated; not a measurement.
{"formula": "Ti3Ru4Al", "space_group": "Pmmm", "property": "optical response and colour of a metal", "method": {"name": "r²SCAN", "program": "dft", "known_error": "In our tests on 21 metals, its reflectance near 633 nm missed the measured one by 4 percentage points in the median, but by 19 to 28 in copper, TiN and AuAl₂, and in an earlier test by 38 in VN."}, "notes": ["The spectrum is that of independent particles, without local fields or spin–orbit coupling. The free electrons' damping isn't calculated, but taken as 0.1 eV. The transitions between bands are smeared by 0.1 eV, and their lifetimes, which would smooth peaks and dips, are left out.", "A reflectance is a flat surface's at normal incidence, and the colour is that of its mirror reflection in daylight. They and ε are means over polarisations. The film is free-standing and has that mean ε, and the sunlight is AM1.5G. The sphere is far smaller than the wavelength, and a value for a range is a mean over photon energy.", "The lowest plasmon is taken as the first energy at which ε₁ rises through zero with an ε₂ under 2, or under 5 if that zero is sharp. The strongest peak of energy loss can lie far higher. Over 8 eV ε₁ often grazes zero, so the plasmon can be many eV wide, and another zero could have counted. Its energy hasn't been tested against measurement."], "values": {"unscreened_plasma_energy_of_free_electrons_eV": 4.23, "least_unscreened_plasma_energy_over_polarisations_eV": 3.35, "polarisation_of_plasmon_and_onset": "along a", "lowest_plasmon_eV": 15.18, "interband_onset_eV": null, "reflectance_percent": {"450 nm": 59, "550 nm": 57, "633 nm": 57, "650 nm": 57}, "permittivity_at_633_nm": {"ε1": 22, "ε2": 32}, "interband_ε2": {"0.5 eV": 36, "0.75 eV": 13, "1 eV": 8.3, "1.25 eV": 6.5, "1.5 eV": 16, "2 eV": 32, "3 eV": 29, "5 eV": 14}, "colour_CIELAB": {"L*": 80, "a*": 0, "b*": -2, "C*": 2}, "sunlight_absorbed_by_an_opaque_piece_percent": 45, "daylight_through_a_10_nm_film_percent": 12, "width_of_hyperbolic_range_eV": 0.0, "absorption_of_a_small_sphere_in_water_um2_per_um3": {"400 to 700 nm": 6.6, "700 to 1350 nm": 3.0}, "mean_interband_ε2_from_800_to_2500_nm": 13}, "structure": {"cell": {"a": 3.055, "b": 4.293, "c": 8.61}, "sites": [["Ti", "1a", 0, 0, 0], ["Ti", "2r", 0, 0.5, 0.2573], ["Ru", "1f", 0.5, 0.5, 0], ["Ru", "1h", 0.5, 0.5, 0.5], ["Ru", "2s", 0.5, 0, 0.2488], ["Al", "1c", 0, 0, 0.5]], "relaxed_in": "r²SCAN", "starting_structure": "a calculated one from the Alexandria database"}, "ground_state": {"method": "r²SCAN", "program": "dft", "energy_above_hull_meV_per_atom": 15, "magnetic_order": "none"}, "notes_on_the_results": {"notes": ["The free electrons' plasma energy is 4.23 eV (5.2 along a, 4.0 along b and 3.4 along c). The plasmon is given for light polarised along a, where the crystal conducts best. That polarisation's ε₁ first rises through zero at 1.03 eV, but with an ε₂ of 7.4 that is too damped to count as a plasmon. The lowest zero that is sharp, or has little loss, is the plasmon at 15.18 eV.", "Up to 8 eV, the mean ε₂ of the transitions between bands has a local peak of 36 at 2.5 eV. For light polarised along a, the ε₂ of the transitions between bands is already over 1 at 0.3 eV, the lowest energy that is looked at, so no onset is given. A clear window, in which it stays under 1 just above the plasmon, is looked for only where the plasmon lies under 5 eV.", "At 633 nm, depending on the polarisation, it reflects 54% along a, 59% along b and 57% along c, a contrast of 4 points by the unrounded values.", "Between 0.5 and 5 eV, a small sphere of it in water absorbs with its most prominent peak at 0.99 eV, where its cross-section for each volume is 6.8 μm² per μm³ and ε is −2.7 + 8.0i for the polarisation that absorbs most. By 5 eV that cross-section has risen further, to 34. The sphere's plasmon needs ε₁ near −3.5 and a small ε₂.", "From 3.11 eV to 3.55 eV, ε₁ is negative for one polarisation and positive for another, and that is the widest of several such stretches. But to count as hyperbolic it has to be larger in size than ε₂ in both, and no such range is 0.05 eV wide. Within that stretch it comes nearest at 3.36 eV, where ε is 2.7 + 27i along a, −2.2 + 25i along b and 2.0 + 27i along c.", "The remaining notes are on the crystal's structure and ground state.", "The crystal lies 15 meV per atom above another structure of this formula, one built by analogy with a form of Ru₄AlSi₃, in space group I4/mmm."]}, "run_times": {"this_property": ["r²SCAN single point with independent-particle optics (8 atoms, 512 k-points, 124 bands, k·p interpolation between the k-points): 2.3 min on 4 vCPUs (AMD EPYC)."]}}